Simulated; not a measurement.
{"series": "Al0.67Sc0.33N with 4 X on cation sites, in a cell of 48 formula units, as a film at -3% strain", "what_changes": "the element X", "about": "These values are gathered from the members' own records, and the series may have further members that aren't given here. A pair of members is compared in the methods that have both. The methods disagree on it if two put it in opposite orders, each by more than any stated margin, and it's otherwise too close to tell if one is within that margin. Signs are counted likewise. A percentage is null where the mean size is within the margin. Agreement between methods doesn't show that they're right.", "quantities": [{"quantity": "the wurtzite phase's gap, in eV", "methods_and_checks": ["DFT, from structures that the learned potential PET-MAD proposed. Each semilocal functional has its own relaxations, and any other method is a single point on those of r²SCAN+rVV10. A film is a bulk cell, strained from its own composition's stress-free wurtzite phase. The gap counts a defect's level. The nearest checks against measurements follow. The HSE06 gap, against AlScN, AlBN, AlYN and ZnMgO films: 12% off on 13 values (mark 10%); the changes are 39% off; 7 of 8 go the right way. This missed our marks."], "members": [{"member": "B", "r²SCAN+rVV10": 3.0, "r²SCAN": 2.99, "PBEsol": 2.56, "LDA": 2.56, "HSE06": 3.87}, {"member": "Y", "r²SCAN+rVV10": 3.54, "r²SCAN": 3.56, "PBEsol": 3.1, "LDA": 3.08, "HSE06": 4.41}, {"member": "La", "r²SCAN+rVV10": 2.98, "r²SCAN": 3.0, "PBEsol": 2.6, "LDA": 2.57, "HSE06": 3.82}, {"member": "Ga", "r²SCAN+rVV10": 3.91, "r²SCAN": 3.93, "PBEsol": 3.48, "LDA": 3.46, "HSE06": 4.82}], "agreement": {"margin": 0.03, "all methods": {"on_each_member's_sign": {"agree": 4, "disagree": 0}, "on_each_pair's_order": {"agree": 5, "disagree": 1}}, "r²SCAN against r²SCAN+rVV10": {"on_each_member's_sign": {"agree": 4, "disagree": 0}, "on_each_pair's_order": {"agree": 5, "disagree": 0, "too_close_to_tell": 1}, "mean_difference": 0.0125, "mean_absolute_difference_as_percent_of_the_mean_size": 0.5, "mean_absolute_difference_in_changes_between_members_as_percent_of_their_mean_size": 2.7}, "PBEsol against r²SCAN+rVV10": {"on_each_member's_sign": {"agree": 4, "disagree": 0}, "on_each_pair's_order": {"agree": 5, "disagree": 0, "too_close_to_tell": 1}, "mean_difference": -0.422, "mean_absolute_difference_as_percent_of_the_mean_size": 12.6, "mean_absolute_difference_in_changes_between_members_as_percent_of_their_mean_size": 5.7}, "LDA against r²SCAN+rVV10": {"on_each_member's_sign": {"agree": 4, "disagree": 0}, "on_each_pair's_order": {"agree": 5, "disagree": 0, "too_close_to_tell": 1}, "mean_difference": -0.44, "mean_absolute_difference_as_percent_of_the_mean_size": 13.1, "mean_absolute_difference_in_changes_between_members_as_percent_of_their_mean_size": 4.8}, "HSE06 against r²SCAN+rVV10": {"on_each_member's_sign": {"agree": 4, "disagree": 0}, "on_each_pair's_order": {"agree": 5, "disagree": 0, "too_close_to_tell": 1}, "mean_difference": 0.873, "mean_absolute_difference_as_percent_of_the_mean_size": 26.0, "mean_absolute_difference_in_changes_between_members_as_percent_of_their_mean_size": 6.3}}}, {"quantity": "the barrier to uniform reversal by the layered hexagonal structure, in meV per formula unit", "methods_and_checks": ["DFT, from structures that the learned potential PET-MAD proposed. Each semilocal functional has its own relaxations, and any other method is a single point on those of r²SCAN+rVV10. A film is a bulk cell, strained from its own composition's stress-free wurtzite phase. A barrier is its top over the starting state, so it leaves out the larger climb from any lower structure on the way. Barriers have no measured values. The nearest checks against measurements follow, for r²SCAN+rVV10. The steepest slope of a uniform reversal's energy against its polarisation, in stress-free cells, against alloy films' coercive fields: 4.0 times as large on 9 values (mark 50%). This missed our marks. In clamped AlScN it's 6 times. Films switch by nuclei and moving walls. That slope's relative changes, against those of coercive fields: the changes are 39% off; 12 of 14 go the right way. This met our marks."], "members": [{"member": "B", "r²SCAN+rVV10": 344.9, "r²SCAN": 352.5, "PBEsol": 304.0, "LDA": 301.9, "HSE06": 342.2}, {"member": "Y", "r²SCAN+rVV10": 399.3, "r²SCAN": 426.5, "PBEsol": 326.6, "LDA": 313.6, "HSE06": 407.6}, {"member": "La", "r²SCAN+rVV10": 457.6, "r²SCAN": 449.3, "PBEsol": 432.7, "LDA": 445.6, "HSE06": 453.0}, {"member": "Ga", "r²SCAN+rVV10": 479.5, "r²SCAN": 486.0, "PBEsol": 435.2, "LDA": 436.5, "HSE06": 475.9}], "agreement": {"margin": 2.0, "all methods": {"on_each_member's_sign": {"agree": 4, "disagree": 0}, "on_each_pair's_order": {"agree": 5, "disagree": 1}}, "r²SCAN against r²SCAN+rVV10": {"on_each_member's_sign": {"agree": 4, "disagree": 0}, "on_each_pair's_order": {"agree": 6, "disagree": 0}, "mean_difference": 8.25, "mean_absolute_difference_as_percent_of_the_mean_size": 3.0, "mean_absolute_difference_in_changes_between_members_as_percent_of_their_mean_size": 23.3}, "PBEsol against r²SCAN+rVV10": {"on_each_member's_sign": {"agree": 4, "disagree": 0}, "on_each_pair's_order": {"agree": 6, "disagree": 0}, "mean_difference": -45.7, "mean_absolute_difference_as_percent_of_the_mean_size": 10.9, "mean_absolute_difference_in_changes_between_members_as_percent_of_their_mean_size": 31.8}, "LDA against r²SCAN+rVV10": {"on_each_member's_sign": {"agree": 4, "disagree": 0}, "on_each_pair's_order": {"agree": 5, "disagree": 1}, "mean_difference": -45.9, "mean_absolute_difference_as_percent_of_the_mean_size": 10.9, "mean_absolute_difference_in_changes_between_members_as_percent_of_their_mean_size": 47.8}, "HSE06 against r²SCAN+rVV10": {"on_each_member's_sign": {"agree": 4, "disagree": 0}, "on_each_pair's_order": {"agree": 6, "disagree": 0}, "mean_difference": -0.65, "mean_absolute_difference_as_percent_of_the_mean_size": 1.1, "mean_absolute_difference_in_changes_between_members_as_percent_of_their_mean_size": 8.6}}}, {"quantity": "the barrier on the lowest free path found, in meV per formula unit", "methods_and_checks": ["DFT, from structures that the learned potential PET-MAD proposed. Each semilocal functional has its own relaxations, and any other method is a single point on those of r²SCAN+rVV10. A film is a bulk cell, strained from its own composition's stress-free wurtzite phase. A barrier is its top over the starting state, so it leaves out the larger climb from any lower structure on the way. On a free path the rows of atoms needn't reverse in step, so its barrier depends on the cell's size. The main method is r²SCAN+rVV10. The other methods have only the saddle that is highest in the main one. Barriers have no measured values. The nearest checks against measurements follow, for r²SCAN+rVV10. The steepest slope of a uniform reversal's energy against its polarisation, in stress-free cells, against alloy films' coercive fields: 4.0 times as large on 9 values (mark 50%). This missed our marks. In clamped AlScN it's 6 times. Films switch by nuclei and moving walls. That slope's relative changes, against those of coercive fields: the changes are 39% off; 12 of 14 go the right way. This met our marks."], "members": [{"member": "B", "r²SCAN+rVV10": 39.4, "r²SCAN": 35.8, "PBEsol": 39.9, "LDA": 43.4, "HSE06": 36.7}, {"member": "Y", "r²SCAN+rVV10": 69.1, "r²SCAN": 65.0, "PBEsol": 66.7, "LDA": 70.3, "HSE06": 63.7}, {"member": "La", "r²SCAN+rVV10": 54.7, "r²SCAN": 50.2, "PBEsol": 53.2, "LDA": 56.6, "HSE06": 48.5}, {"member": "Ga", "r²SCAN+rVV10": 71.9, "r²SCAN": 66.0, "PBEsol": 71.2, "LDA": 76.1, "HSE06": 64.0}], "agreement": {"margin": 2.0, "all methods": {"on_each_member's_sign": {"agree": 4, "disagree": 0}, "on_each_pair's_order": {"agree": 5, "disagree": 0, "too_close_to_tell": 1}}, "r²SCAN against r²SCAN+rVV10": {"on_each_member's_sign": {"agree": 4, "disagree": 0}, "on_each_pair's_order": {"agree": 5, "disagree": 0, "too_close_to_tell": 1}, "mean_difference": -4.53, "mean_absolute_difference_as_percent_of_the_mean_size": 7.7, "mean_absolute_difference_in_changes_between_members_as_percent_of_their_mean_size": 6.5}, "PBEsol against r²SCAN+rVV10": {"on_each_member's_sign": {"agree": 4, "disagree": 0}, "on_each_pair's_order": {"agree": 6, "disagree": 0}, "mean_difference": -1.02, "mean_absolute_difference_as_percent_of_the_mean_size": 2.2, "mean_absolute_difference_in_changes_between_members_as_percent_of_their_mean_size": 8.5}, "LDA against r²SCAN+rVV10": {"on_each_member's_sign": {"agree": 4, "disagree": 0}, "on_each_pair's_order": {"agree": 6, "disagree": 0}, "mean_difference": 2.82, "mean_absolute_difference_as_percent_of_the_mean_size": 4.8, "mean_absolute_difference_in_changes_between_members_as_percent_of_their_mean_size": 9.9}, "HSE06 against r²SCAN+rVV10": {"on_each_member's_sign": {"agree": 4, "disagree": 0}, "on_each_pair's_order": {"agree": 5, "disagree": 0, "too_close_to_tell": 1}, "mean_difference": -5.55, "mean_absolute_difference_as_percent_of_the_mean_size": 9.4, "mean_absolute_difference_in_changes_between_members_as_percent_of_their_mean_size": 14.7}}}, {"quantity": "the polarisation that reverses by the layered hexagonal structure, in μC/cm²", "methods_and_checks": ["DFT, from structures that the learned potential PET-MAD proposed. Each semilocal functional has its own relaxations, and any other method is a single point on those of r²SCAN+rVV10. A film is a bulk cell, strained from its own composition's stress-free wurtzite phase. The nearest checks against measurements follow, for r²SCAN+rVV10. The polarisation, against the remanent one of AlScN, AlBN, AlYN, AlGdN, GaScN and ZnMgO films: 7% off on 15 values (mark 10%); the changes are 37% off; 6 of 6 go the right way. This met our marks."], "members": [{"member": "B", "r²SCAN+rVV10": 118.4, "r²SCAN": 119.5, "PBEsol": 117.0, "LDA": 118.1}, {"member": "Y", "r²SCAN+rVV10": 120.8, "r²SCAN": 121.1, "PBEsol": 119.5, "LDA": 120.5}, {"member": "La", "r²SCAN+rVV10": 121.8, "r²SCAN": 121.6, "PBEsol": 120.9, "LDA": 122.4}, {"member": "Ga", "r²SCAN+rVV10": 129.6, "r²SCAN": 129.6, "PBEsol": 129.0, "LDA": 130.5}], "agreement": {"margin": 0.3, "all methods": {"on_each_member's_sign": {"agree": 4, "disagree": 0}, "on_each_pair's_order": {"agree": 6, "disagree": 0}}, "r²SCAN against r²SCAN+rVV10": {"on_each_member's_sign": {"agree": 4, "disagree": 0}, "on_each_pair's_order": {"agree": 6, "disagree": 0}, "mean_difference": 0.3, "mean_absolute_difference_as_percent_of_the_mean_size": 0.3, "mean_absolute_difference_in_changes_between_members_as_percent_of_their_mean_size": 12.1}, "PBEsol against r²SCAN+rVV10": {"on_each_member's_sign": {"agree": 4, "disagree": 0}, "on_each_pair's_order": {"agree": 6, "disagree": 0}, "mean_difference": -1.05, "mean_absolute_difference_as_percent_of_the_mean_size": 0.9, "mean_absolute_difference_in_changes_between_members_as_percent_of_their_mean_size": 8.1}, "LDA against r²SCAN+rVV10": {"on_each_member's_sign": {"agree": 4, "disagree": 0}, "on_each_pair's_order": {"agree": 6, "disagree": 0}, "mean_difference": 0.225, "mean_absolute_difference_as_percent_of_the_mean_size": 0.4, "mean_absolute_difference_in_changes_between_members_as_percent_of_their_mean_size": 13.0}}}]}